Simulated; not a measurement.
{"formula": "Ti3VAl2C2", "space_group": "P3m1", "property": "Bader charges", "method": {"name": "r²SCAN, with Bader's analysis of the density", "program": "our DFT code", "known_error": "In our tests on over 100 crystals, our DFT code's and VASP's mean charges of an element differed by 0.01 e in the median, and by about 0.3 e at most, in perchlorates, where our DFT code's match a calculation with all the electrons."}, "notes": ["Sites are numbered by element in the order of the structure's list, and are given only where an element's atoms differ by 0.05 e or more.", "A Bader charge is not an oxidation state: in a salt it's usually smaller, and in an alloy it also counts how the atoms share the space.", "Our own script averages the atoms' charges, and gives any maximum of the density on a bond between two like atoms of a non-metal or metalloid to those atoms.", "Electrons between the atoms, as in an electride, count as an atom's unless the density has a maximum there."], "structure": {"cell": {"a": 3.006, "c": 13.578}, "sites": [["Ti", "1a", 0, 0, 0], ["Ti", "1a", 0, 0, 0.3368], ["Ti", "1b", "1/3", "2/3", 0.5081], ["V", "1b", "1/3", "2/3", 0.8335], ["Al", "1a", 0, 0, 0.676], ["Al", "1b", "1/3", "2/3", 0.1683], ["C", "1c", "2/3", "1/3", 0.4219], ["C", "1c", "2/3", "1/3", 0.9127]], "relaxed_in": "r²SCAN", "starting_structure": "a calculated one from the Open Quantum Materials Database"}, "values": {"mean_charges_e": {"Ti": 1.43, "V": 1.04, "Al": -0.68, "C": -1.98}, "charges_of_unlike_sites_e": {"Al1": -0.54, "Al2": -0.82, "C1": -2.04, "C2": -1.93}, "mean_basin_volumes_Å3": {"Ti": 9.9, "V": 10.8, "Al": 20.7, "C": 12.2}}, "ground_state": {"method": "r²SCAN", "program": "our DFT code", "energy_above_hull_meV_per_atom": 17, "magnetic_order": "none"}, "run_times": {"this_property": ["Our DFT code, r²SCAN single point with Bader charges (8 atoms, 972 k-points): 30 s on 4 vCPUs (AMD EPYC)."]}}